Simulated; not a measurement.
{"film": "amorphous In–Ga–Zn oxide (In:Ga:Zn = 2:1:1)", "defect": "one F in place of an O", "series": "F atoms in place of O in amorphous In–Ga–Zn oxide (In:Ga:Zn = 2:1:1), from site to site", "method": "Plane-wave PAW DFT in our DFT code, at the one k-point (¼, ¼, ¼) and at the film's own fixed lattice. r²SCAN found the structures, with the middle of a smooth cutoff at 330 eV in the searches and then at 540 eV. HSE06, DD-PBE0 and HISS are single points at those structures, at 510 eV. DD-PBE0 has 1/ε∞ = 0.267 of exact exchange, by the film's calculated ε∞, and HISS is a double range-separated hybrid. An even number of electrons was relaxed without spin, and then tested for a lower magnetic state in r²SCAN, but not in the hybrids. \"HSE06, relaxed\" is no single point, but has each structure converged again in HSE06. At each charge DFT relaxed starting structures about the site. Where a first round of those gave a form of the wanted sort, with an even number of electrons, a learned potential proposed more. The lowest form of that sort was taken, which needn't be the lowest in the cell. Where hops were searched, it then settled, step by step, into any lower minimum that it reaches with its charge kept, either over less than 0.2 eV or, if that minimum is no hop away, by a way no higher than its lowest hop. The film wasn't annealed about it. At +1 it's the ion F⁻ at the chosen O's site, or within 2.5 Å of it. At −1, r²SCAN searched for a form that traps two further electrons on metals, of which one lies within 4.2 Å of that site or of the ion. Where there is none, or the level (+1/−1) lies over the conduction edge, it's a shallow donor as far as this search shows, and any such trap is at most metastable. Its starts had the ion at or beside its site, so that form and level are for an ion that has had no time to diffuse away. Parting into a neutral vacancy and a distant ion is often lower, and is estimated apart, where both were calculated. That adds the vacancy's formation energy to that of the added ion that is its cell's lowest in r²SCAN, with no interaction or barrier. Charge 0 wasn't searched, since all three traps of one electron that we tested gave it to the band in a larger cell. A formation energy has the Fermi level at the same method's conduction edge, counts F from ½F₂ and O from ½O₂ at rest, and has Kumagai and Oba's correction for a charge's images. A level (q/q′) is the Fermi level at which those charges' lowest forms tie. Unless they say otherwise, levels are counted from the same method's conduction edge in the perfect cell, with its atoms at rest, so a positive one is in the band. The valence edge is that cell's highest filled level, and a level under it means that the holes would rather be in the band. Two charges' forms may lie at different places, and what is calculated from both then includes the energy of that move. The edges are from a 2×2×2 mesh through Γ. Electrons that spread over more than a quarter of the atoms are the band's, and give no value. Atoms' charges and spins, lengths and harmonic wavenumbers are r²SCAN's, the last with all but the defect's own atoms held. A free energy adds the ideal gases, those atoms' modes and an O₂'s spin states, less the chosen O's three modes for each O of the film that those atoms include or replace, and no other change in the film's vibrations or edges. To see whether the glass itself had relaxed, each of r²SCAN's forms was undone and relaxed, which can miss a gain. A form one hop away wasn't, and may include one. It's the end of a hop that was recorded, and others may end lower. In, Ga and Zn count as bonded to O, F or N within 2.65, 2.35 and 2.5 Å, and to Cl within 0.35 more. Two anions are bonded within 2.1 Å, or 2.3 with Cl. A metal's count of O leaves out an added O₂. Its bond to O is broken or made if it passes that length by 0.15 Å on both sides. Coordinates are in Å from the middle of the defect's anions, or from the O that has most of a lone hole, as are a form's distances to the chosen site and to other forms. The film's change leaves out any atom that is added or taken out, with its bonds.", "film's_making": "The film is modelled by 8 cubic, periodic and stoichiometric cells of 171 atoms, with no surface and no hydrogen of their own. A learned potential cooled each from a melt, at 10 K/ps from 1,900 to 700 K, at no pressure. r²SCAN relaxed the cells to zero pressure, though a cube keeps a shear stress of about 1 GPa, and aged them: it put a vacancy (neutral, and +2) or a proton at each O, or a hydride beside each metal atom, relaxed, undid that and relaxed again, and kept any form that was over 0.04 eV lower with no O–O or metal–metal bond. A wider search can still find lower ones. A sputtered or ALD film isn't made so, and its structure may differ.", "known_errors": "At 30 sites of ten such defects in three compositions, r²SCAN's search was repeated with up to twice the starts and other random shakes. Of their 55 forms, 51 kept their energy within 0.05 eV. The other four differed by 0.3 to 0.5 eV (20 to 35% of r²SCAN's mean gap), two each way, so a search can miss a lower form. The two that fell were among the five traps beside F or Cl, so the level (+1/−1) may well be too high, there by 0.15 eV. In cells four times as large, relaxed again in r²SCAN at the lower cutoff and with no new search, 55 formation energies moved by 0.13 eV, and 39 levels by 0.12 (root mean squares; both about 9% of that gap). Those of charged added O, of two holes and of two trapped electrons moved by up to 0.5. At the same structures, 16 r²SCAN levels differed in VASP by 0.04 eV, and 47 formation energies by 0.08 (root mean squares; 3 and 6% of that gap). From each method's conduction edge, 27 two-electron levels of added O, and of N, F or Cl in an O's place, lay on average 0.60 eV higher in r²SCAN than in the RPA with G₀W₀'s edge, and 0.42 higher in HSE06 (20 and 14% of G₀W₀'s gap). DD-PBE0's and HISS's differed from the RPA's by 2 and 4% of it (root mean squares).", "lab_check": "No energy or level of this defect in an amorphous film was compared with a measurement, so those and their trends with composition are unchecked. In crystals, the enthalpies of making ZnF₂ and GaF₃ from their metals' oxides and F₂, with O₂ given off, were compared with measured ones, at 298 K and with r²SCAN's harmonic modes. HSE06's were 2.5% off (0.05 eV for each F; a root mean square), within our bar of 0.2 eV, r²SCAN's and DD-PBE0's 3%, and HISS's 6%. In crystalline In₂O₃ and ZnO, r²SCAN's search found no form that traps further electrons. That agrees with measured films of In₂O₃ and (Mg,Zn)O, in which F is a shallow donor, though most of their F gives no carrier. HSE06's gap of amorphous InGaZnO₄ is 21% under measured ones, and DD-PBE0's and HISS's are 8 to 9% over.", "cell": {"atoms": "In36 Ga18 Zn18 O99", "side_Å": 13.0, "film's_density_g/cm³": 6.1}, "site": "cell 6, site 131 (In3), an O that was chosen at random, apart from its cell's others", "that_O_in_the_perfect_film": {"its_metals_(and_how_many_O_each_has)": "In at 2.02 Å (5 O), In at 2.06 Å (6 O), In at 2.12 Å (6 O)", "Bader_charge_e": -1.26, "electron's_potential_energy_over_the_mean_at_O_eV": 0.19, "atoms_within_3.5_Å_of_it_xyz": "O 0.00 0.00 0.00; In -1.65 -1.02 -0.56; In 0.19 2.01 -0.36; In 0.26 -0.32 2.08; O 1.31 1.70 1.52; O -0.16 -2.66 -0.59; O -1.61 -1.60 1.54; In 1.77 -2.45 0.23; O 2.19 -1.12 1.78; O -1.70 2.09 -1.47; O 1.54 1.72 -2.15; O 2.03 -1.75 -1.83; O -1.13 2.82 1.23; Ga 0.29 -2.29 -2.47; O -1.61 -1.67 -2.58"}, "cell's_gap_eV": {"r²SCAN": 1.04, "HSE06": 2.12, "DD-PBE0": 2.97, "HISS": 3.05, "HSE06, relaxed": 2.19}, "calculated_static_permittivity_in_the_correction": 13.8, "charges": [{"charge": "+1", "starting_structures": "22", "it_is": "a fluoride ion", "its_anions": [{"atom": "F", "its_metals_(and_how_many_O_each_has)": "In at 2.11 Å (4 O), In at 2.14 Å (5 O), In at 2.65 Å (5 O)", "Bader_charge_e": -0.8}], "from_the_chosen_site_Å": 0.45, "film's_change": {"furthest_move": "In by 0.98 Å", "move_over_0.5_Å": "1 In and 1 O", "bonds_broken": "2 In–O", "bonds_made": "1 In–O"}, "atoms_within_3.5_Å_xyz": "F 0.00 0.00 0.00; In -1.81 -1.08 -0.10; In 0.03 2.14 0.04; O -0.21 -2.56 -0.07; In 0.13 -0.31 2.63; O 1.03 1.60 1.88; O -1.76 -0.78 1.96; O 1.41 1.79 -1.65; O -1.84 2.05 -1.01; O 1.94 -1.76 -1.40; Ga 0.20 -2.26 -2.05; In 1.78 -2.42 0.67; O 2.04 -1.05 2.18; O -1.67 -1.66 -2.12; In 2.91 0.25 -1.67", "its_own_atoms'_wavenumbers_cm⁻¹": [459, 274, 180], "formation_energy_eV": {"r²SCAN": -1.62, "HSE06": -1.47, "DD-PBE0": -1.12, "HISS": -1.19, "HSE06, relaxed": -1.43}, "of_which_the_images'_correction_in_r²SCAN_eV": 0.13, "to_add_for_a_free_energy_eV": {"against": "1 bar of F₂ and 0.2 bar of O₂", "100 °C": -0.07}}, {"charge": "−1", "starting_structures": "53, of which 34 shared their charge with a band, or had no bond to hold it", "it_is": "a fluoride ion, with two electrons trapped near it", "its_anions": [{"atom": "F", "its_metals_(and_how_many_O_each_has)": "In at 2.30 Å (5 O), In at 2.39 Å (5 O), In at 2.54 Å (5 O)", "Bader_charge_e": -0.83}], "trapped_electrons": {"of_the_highest_filled_level": "In with 4 O has 23% (and gains 0.69 e), In with 5 O has 13% (and gains 0.38 e)", "closest_of_those_metals": "In–In at 2.88 Å, against 3.56 in the perfect film"}, "from_the_chosen_site_Å": 2.87, "film's_change": {"furthest_move": "O by 0.76 Å", "move_over_0.5_Å": "2 O", "bonds_made": "1 Ga–O"}, "atoms_within_3.5_Å_xyz": "F 0.00 0.00 0.00; In 1.95 -1.20 0.20; In -0.83 2.20 0.42; In -1.06 -2.06 1.03; O 0.30 -2.48 -0.53; O -0.99 -0.52 2.42; O 0.78 2.52 -0.96; O 0.61 2.09 1.97; O -1.93 1.77 -1.36; In 0.38 -1.45 -2.58; O 2.88 0.68 -0.59; O 2.23 -0.49 2.11; O -2.94 -0.96 0.61; In 2.19 2.35 0.64; In -2.97 -0.10 -1.49; In 1.90 1.00 -2.54; Ga -2.63 0.22 2.10; In 0.67 0.49 3.37; O -1.75 -1.54 -2.59", "its_own_atoms'_wavenumbers_cm⁻¹": [288, 222, 174], "trapped_electrons'_Kohn–Sham_level_from_the_conduction_edge_eV": {"r²SCAN": -0.37, "HSE06": -0.93, "DD-PBE0": -1.7, "HISS": -1.44, "HSE06, relaxed": -1.0}, "formation_energy_eV": {"r²SCAN": -0.04, "HSE06": -0.16, "DD-PBE0": -0.52, "HISS": -0.36, "HSE06, relaxed": -0.24}, "of_which_the_images'_correction_in_r²SCAN_eV": 0.08, "to_add_for_a_free_energy_eV": {"against": "1 bar of F₂ and 0.2 bar of O₂"}}], "between_the_charges'_forms_in_r²SCAN_Å": {"+1 and −1": 3.3}, "levels_from_the_conduction_edge_eV": {"(+1/−1)": {"r²SCAN": 0.79, "HSE06": 0.65, "DD-PBE0": 0.3, "HISS": 0.42, "HSE06, relaxed": 0.59}}, "stablest_of_these_charges_at_the_conduction_edge,_before_any_hop": {"r²SCAN": "+1", "HSE06": "+1", "DD-PBE0": "+1", "HISS": "+1", "HSE06, relaxed": "+1"}, "those_methods_agree_on_it": true, "formation_energy_of_this_site's_bare_vacancy,_before_any_settling_elsewhere,_by_charge_eV": {"+2": {"r²SCAN": 2.89, "HSE06": 3.01, "DD-PBE0": 3.77, "HISS": 4.01, "HSE06, relaxed": 3.08}, "0": {"r²SCAN": 2.71, "HSE06": 2.5, "DD-PBE0": 2.55, "HISS": 2.95, "HSE06, relaxed": 2.5}}, "energy_of_filling_it_from_½F₂,_with_electrons_at_the_conduction_edge_eV": {"from charge 0 to +1": {"r²SCAN": -4.33, "HSE06": -3.97, "DD-PBE0": -3.67, "HISS": -4.14, "HSE06, relaxed": -3.93}, "from charge +2 to +1": {"r²SCAN": -4.51, "HSE06": -4.48, "DD-PBE0": -4.89, "HISS": -5.2, "HSE06, relaxed": -4.51}}, "if_it_parts_into_that_vacancy_and_a_distant_ion": {"added_ions_compared_in_this_cell": 2, "formation_energy_of_the_lowest_at_−1_eV": {"r²SCAN": -2.92, "HSE06": -2.84, "DD-PBE0": -3.24, "HISS": -3.49, "HSE06, relaxed": -2.88}, "its_sum_with_the_neutral_vacancy's_eV": {"r²SCAN": -0.21, "HSE06": -0.34, "DD-PBE0": -0.69, "HISS": -0.55, "HSE06, relaxed": -0.37}, "that_sum_over_the_searched_form_at_−1_eV": {"r²SCAN": -0.17, "HSE06": -0.18, "DD-PBE0": -0.18, "HISS": -0.19, "HSE06, relaxed": -0.13}, "level_(+1/−1)_with_that_sum,_from_the_conduction_edge_eV": {"r²SCAN": 0.7, "HSE06": 0.56, "DD-PBE0": 0.21, "HISS": 0.32, "HSE06, relaxed": 0.53}}, "notes": ["At charge −1, in r²SCAN, the highest filled level lies within 0.55 eV of the conduction edge, so in a larger cell the band may take its electrons.", "At charge −1 the ion lies 2.9 Å from its site, so that form may be better seen as an added ion near a neutral vacancy.", "In r²SCAN, HSE06, DD-PBE0, HISS and relaxed HSE06 it's a shallow donor here, unless the ion can leave its site behind, and this form at −1 is at most metastable."], "note_on_the_runs": "A run of rough relaxations has up to four, with the time of all and the steps of the longest.", "run_times": ["rough r²SCAN relaxations of a search, in our DFT code, 25 runs (171 atoms): 120 to 1,724 s each on 4 vCPUs (AMD EPYC, Intel Xeon).", "relaxations with a learned potential, and not DFT (171 atoms): 8 s on one shared H100.", "r²SCAN relaxation and single point, in our DFT code, 4 runs (171 atoms): 295 to 582 s each on 8 vCPUs (AMD EPYC, Intel Xeon).", "single points in HSE06, DD-PBE0, HISS, with the search for lower states, in our DFT code, 2 runs (171 atoms): 42 to 51 s each on one H100.", "HSE06 relaxation and single point, in our DFT code, 2 runs (171 atoms): 24 to 41 s each on one H100.", "r²SCAN force constants by finite differences, in our DFT code, 3 runs (171 atoms): 218 to 419 s each on 8 vCPUs (AMD EPYC, Intel Xeon).", "the molecule F₂ in each method, with its modes, in our DFT code (2 atoms): 270 s on 8 vCPUs (AMD EPYC).", "the molecule O₂ in each method, in our DFT code (2 atoms): 291 s on 8 vCPUs (AMD EPYC).", "rough r²SCAN relaxations of a search, in our DFT code (171 atoms): 40 s on 8 vCPUs (AMD EPYC).", "single points in HSE06, DD-PBE0, HISS, with the search for lower states, in our DFT code (171 atoms): 41 s on one H200.", "HSE06 relaxation and single point, in our DFT code (171 atoms): 22 s on one H200.", "single points in r²SCAN, HSE06, DD-PBE0, HISS, with the search for lower states, in our DFT code (171 atoms): 135 s on one H200.", "single points in HSE06, with the search for lower states, in our DFT code (171 atoms): 36 s on one H200."]}